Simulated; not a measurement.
{"formula": "RaMn2Cm2O7", "space_group": "I4/mmm", "property": "Bader charges", "method": {"name": "r²SCAN+U (U = 1.7 eV on Mn), with Bader's analysis of the density", "program": "our DFT code", "known_error": "In our tests on over 100 crystals, our DFT code's and VASP's mean charges of an element differed by 0.01 e in the median, and by about 0.3 e at most, in perchlorates, where our DFT code's match a calculation with all the electrons."}, "notes": ["Sites are numbered by element in the order of the structure's list, and are given only where an element's atoms differ by 0.05 e or more.", "A Bader charge is not an oxidation state: in a salt it's usually smaller, and in an alloy it also counts how the atoms share the space.", "Our own script averages the atoms' charges, and gives any maximum of the density on a bond between two like atoms of a non-metal or metalloid to those atoms.", "Electrons between the atoms, as in an electride, count as an atom's unless the density has a maximum there.", "The values leave out spin–orbit coupling.", "The remaining notes are on the crystal's structure and ground state.", "Nearly all the compounds of Cm and Ra from which the hull is built are copies of like elements' compounds, so a missing competing phase is likelier than usual.", "r²SCAN+U can choose the wrong magnetic order, or give one to a crystal that really has none."], "caution": "The crystal's structure or ground state is in some doubt; see the notes after the results.", "values": {"mean_charges_e": {"Ra": 1.6, "Mn": 1.77, "Cm": 2.09, "O": -1.33}, "charges_of_unlike_sites_e": {"O1": -1.35, "O2": -1.37, "O3": -1.31}, "mean_basin_volumes_Å3": {"Ra": 23.0, "Mn": 7.6, "Cm": 17.2, "O": 12.3}}, "structure": {"cell": {"a": 3.944, "c": 20.395}, "sites": [["Ra", "2a", 0, 0, 0], ["Mn", "4e", 0, 0, 0.3977], ["Cm", "4e", 0, 0, 0.1827], ["O", "2b", 0, 0, 0.5], ["O", "4e", 0, 0, 0.293], ["O", "8g", 0, 0.5, 0.1107]], "relaxed_in": "r²SCAN+U (U = 1.7 eV on Mn)", "starting_structure": "a guess, made by putting other elements into another crystal's structure, with its cell estimated from like compounds, by learned potentials and a fit to DFT's volumes"}, "ground_state": {"method": "r²SCAN+U", "program": "our DFT code", "energy_above_hull_meV_per_atom": 21, "magnetic_order": "antiferromagnetic", "kind_of_order_is_decided_in_this_method": false}, "notes_on_the_results": {"notes": ["The remaining notes are on the crystal's structure and ground state.", "The crystal comes out as a metal with its U, which suits insulators: a U favours moments, and an order of charges or orbitals that would open a gap can be missed."]}, "run_times": {"this_property": ["Our DFT code, r²SCAN+U single point with Bader charges (24 atoms, 392 k-points, spin-polarised): 56 s on 16 vCPUs (Intel Xeon)."]}}